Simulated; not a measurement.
{"formula": "Pd2CuAgAu4", "space_group": "P4/mmm", "property": "optical response and colour of a metal", "method": {"name": "r²SCAN", "program": "dft", "known_error": "In our tests on 21 metals, its reflectance near 633 nm missed the measured one by 4 percentage points in the median, but by 19 to 28 in copper, TiN and AuAl₂, and in an earlier test by 38 in VN."}, "notes": ["The spectrum is that of independent particles, without local fields or spin–orbit coupling. The free electrons' damping isn't calculated, but taken as 0.1 eV. The transitions between bands are smeared by 0.1 eV, and their lifetimes, which would smooth peaks and dips, are left out.", "A reflectance is a flat surface's at normal incidence, and the colour is that of its mirror reflection in daylight. They and ε are means over polarisations. The film is free-standing and has that mean ε, and the sunlight is AM1.5G. The sphere is far smaller than the wavelength, and a value for a range is a mean over photon energy.", "r²SCAN puts the filled d bands of Au too high, so any transitions from them begin too low, in a true metal by some tenths of an eV.", "The lowest plasmon is taken as the first energy at which ε₁ rises through zero with an ε₂ under 2, or under 5 if that zero is sharp."], "values": {"unscreened_plasma_energy_of_free_electrons_eV": 7.08, "least_unscreened_plasma_energy_over_polarisations_eV": 6.66, "polarisation_of_plasmon_and_onset": "none, as they are those of the mean ε", "lowest_plasmon_eV": null, "interband_onset_eV": null, "reflectance_percent": {"450 nm": 50, "550 nm": 55, "633 nm": 60, "650 nm": 60}, "permittivity_at_633_nm": {"ε1": -6.9, "ε2": 13}, "interband_ε2": {"0.5 eV": 36, "0.75 eV": 11, "1 eV": 7.3, "1.25 eV": 12, "1.5 eV": 14, "2 eV": 13, "3 eV": 10, "5 eV": 4.7}, "plasmonic_quality_−ε1/ε2_at_633_nm": 0.51, "colour_CIELAB": {"L*": 79, "a*": 1, "b*": 5, "C*": 6}, "sunlight_absorbed_by_an_opaque_piece_percent": 32, "daylight_through_a_10_nm_film_percent": 33, "width_of_hyperbolic_range_eV": 0.0, "absorption_of_a_small_sphere_in_water_um2_per_um3": {"400 to 700 nm": 23, "700 to 1350 nm": 5.7}, "mean_interband_ε2_from_800_to_2500_nm": 13}, "structure": {"cell": {"a": 4.073, "c": 7.757}, "sites": [["Pd", "1a", 0, 0, 0], ["Pd", "1d", 0.5, 0.5, 0.5], ["Cu", "1b", 0, 0, 0.5], ["Ag", "1c", 0.5, 0.5, 0], ["Au", "4i", 0, 0.5, 0.2593]], "relaxed_in": "r²SCAN", "starting_structure": "a calculated one from the Alexandria database"}, "ground_state": {"method": "r²SCAN", "program": "dft", "energy_above_hull_meV_per_atom": 14, "magnetic_order": "none"}, "notes_on_the_results": {"notes": ["The free electrons' plasma energy is 7.08 eV (7.3 across c and 6.7 along c). The mean ε₁ first rises through zero at 6.09 eV, but with an ε₂ of 4.1 that is too damped to count as a plasmon. With such a loss a zero counts only if its width is under a fifth of its energy, and this one's width is more than that energy. The mean ε has no plasmon up to 24 eV.", "Up to 8 eV, the mean ε₂ of the transitions between bands has a local peak of 14 at 1.5 eV. It is already over 1 at 0.3 eV, the lowest energy that is looked at, so no onset is given.", "At 633 nm, depending on the polarisation, it reflects 61% across c and 57% along c, a contrast of 5 points by the unrounded values.", "The absorption of a small sphere of it in water has no strong, clear peak between 0.5 and 5 eV, but rises to 88 μm² per μm³ by 5 eV. The sphere's plasmon needs ε₁ near −3.5 and a small ε₂.", "From 5.48 eV to 6.20 eV, ε₁ is negative for one polarisation and positive for another. But to count as hyperbolic it has to be larger in size than ε₂ in both, and no such range is 0.05 eV wide. Within that stretch it comes nearest at 5.74 eV, where ε is −0.14 + 4.3i across c and 0.14 + 4.3i along c.", "The remaining notes are on the crystal's structure and ground state.", "The crystal's relaxation began in space group P2/m with 8 atoms in the primitive cell, and ended within 0.03 Å of the higher symmetry of space group P4/mmm."]}, "run_times": {"this_property": ["r²SCAN single point with independent-particle optics (8 atoms, 448 k-points, 224-point k-mesh for the optics, 126 bands, k·p interpolation between the k-points): 2.3 min on 4 vCPUs (AMD EPYC)."]}}